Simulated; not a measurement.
{"formula": "C4H4O4Pb", "space_group": "P2_1/c", "property": "orbital make-up of the electronic states", "method": {"name": "r²SCAN+rVV10, with Löwdin's projections of the states", "program": "our DFT code", "known_error": "In our tests on 61 crystals, our DFT code and VASP agreed within 0.05 eV on a centre and 1 point on a share nine times in ten, but another choice of orbitals often changes a share by 10 to 60% of itself, and typically moves a centre by 0.1 eV, or by 0.3 for an early metal's d and 0.7 for a metal's p."}, "notes": ["Our DFT code projects the states on free atoms' orbitals, made orthogonal by Löwdin's method, and our own script averages over energy, so counts and shares are approximate.", "A shell's centre is the mean energy of the middle 80% of its filled states, over all its element's atoms, and its marks are the means around their 10% and 90% points. Its count includes its share of the bonds, so a formally empty shell has one too.", "Energies are from the valence-band top, and states are counted down to −12 eV, or −17 for Pb 6s. A shell may have gaps between its marks, so its centre is a mean and needn't be a level. Weight in a distant band can pull a mark far out, and the centre too.", "The shares of the highest filled and the lowest empty state are means over any states that are degenerate with them. Those within 0.3 eV can differ, since a flatter band nearby can outweigh that state.", "The rest of the states lies in shells that aren't named, such as most elements' outer s, or in no orbital, as between the atoms.", "These states are calculated without spin–orbit coupling, which would split Pb 6p.", "The remaining notes are on the crystal's structure and ground state.", "The gap in r²SCAN+rVV10 is typically 20 to 30% too narrow, by our tests.", "With spin–orbit coupling a gap in r²SCAN+rVV10 is usually too narrow, so it needn't be nearer the real one than the gap without."], "caution": "Some of these results are doubtful; see the notes after them.", "structure": {"cell": {"a": 9.519, "b": 6.605, "c": 8.915, "beta": 105.86}, "sites": [["Pb", "4e", 0.0673, 0.2402, 0.3614], ["H", "4e", 0.3146, 0.6524, 0.1424], ["H", "4e", 0.3912, 0.0708, 0.0367], ["H", "4e", 0.4108, 0.6954, 0.0031], ["H", "4e", 0.4912, 0.5527, 0.7083], ["C", "4e", 0.1875, 0.73, 0.4266], ["C", "4e", 0.28, 0.0566, 0.2116], ["C", "4e", 0.3284, 0.7407, 0.5543], ["C", "4e", 0.3826, 0.5364, 0.6279], ["O", "4e", 0.0871, 0.641, 0.9245], ["O", "4e", 0.1426, 0.0462, 0.1428], ["O", "4e", 0.1722, 0.5988, 0.3199], ["O", "4e", 0.3277, 0.1426, 0.3402]], "relaxed_in": "r²SCAN+rVV10", "starting_structure": "a measured one from the Crystallography Open Database"}, "values": {"filled_shells": {"Pb 6s": {"electrons_per_atom": 1.9, "centre_eV": -5.16, "lower_mark_eV": -8.4, "upper_mark_eV": -0.4}, "Pb 6p": {"electrons_per_atom": 0.9, "centre_eV": -3.75, "lower_mark_eV": -7.9, "upper_mark_eV": -1.0}, "H 1s": {"electrons_per_atom": 0.7, "centre_eV": -4.95, "lower_mark_eV": -10.0, "upper_mark_eV": -2.5}, "C 2p": {"electrons_per_atom": 2.5, "centre_eV": -5.18, "lower_mark_eV": -9.0, "upper_mark_eV": -2.2}, "O 2p": {"electrons_per_atom": 4.7, "centre_eV": -3.31, "lower_mark_eV": -7.2, "upper_mark_eV": -0.7}}, "shares_within_0.3_eV_of_the_valence_band_top_percent": {"O 2p": 68, "Pb 6s": 17, "C 2p": 9, "Pb 6p": 2, "H 1s": 2, "the rest": 3}, "shares_within_0.3_eV_of_the_conduction_band_bottom_percent": {"C 2p": 40, "Pb 6p": 34, "O 2p": 16, "H 1s": 4, "the rest": 6}, "shares_of_the_highest_filled_state_percent": {"O 2p": 65, "Pb 6s": 21, "C 2p": 8, "Pb 6p": 2, "H 1s": 1, "the rest": 2}, "shares_of_the_lowest_empty_state_percent": {"C 2p": 40, "Pb 6p": 35, "O 2p": 15, "H 1s": 4, "the rest": 6}}, "ground_state": {"method": "r²SCAN+rVV10", "program": "our DFT code", "energy_above_hull_meV_per_atom": 100, "magnetic_order": "none"}, "notes_on_the_results": {"notes": ["What a shell has below the lowest energy that is counted, as in the 2s bands of N, O and F, is left out, so its count can be short. That limit may run through a band here, so the marks and centres of H 1s may depend on it.", "The remaining notes are on the crystal's structure and ground state.", "Its volume ends 5% smaller than in the measured structure from which it began. The calculation leaves out thermal and zero-point expansion."]}, "run_times": {"this_property": ["Our DFT code, r²SCAN+rVV10 single point with density of states (52 atoms, 36 k-points, 378-point k-mesh for the density of states): 92 s on 16 vCPUs (AMD EPYC)."]}}